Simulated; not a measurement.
{"formula": "Ba3Pt3Ga", "space_group": "C2/m", "property": "plasma frequency and Fermi velocity", "method": {"name": "r²SCAN", "program": "The DFT code and BoltzTraP2 26.3.1", "known_error": "In our tests on 28 metals, its plasma frequencies missed the measured ones by 13% in the median and were mostly too high, most of all in the magnets Fe and FeSn, at 1.7 and 2.6 times the measured."}, "notes": ["BoltzTraP2 interpolated the bands from 2881 irreducible k-points. The sums over the Fermi surface are at 300 K, without spin–orbit coupling. The plasma frequency is Drude's, unscreened. All electrons are taken to have one mean free path λ, which isn't calculated. Correlations that make electrons heavier are left out."], "caution": "The crystal's structure or ground state is in some doubt; see the notes after the results.", "structure": {"cell": {"a": 11.934, "b": 4.506, "c": 15.782, "beta": 110.47}, "sites": [["Ba", "4i", 0.0195, 0, 0.3857], ["Ba", "4i", 0.1004, 0, 0.9238], ["Ba", "4i", 0.2412, 0, 0.2226], ["Pt", "4i", 0.3008, 0, 0.4558], ["Pt", "4i", 0.391, 0, 0.9232], ["Pt", "4i", 0.4435, 0, 0.7581], ["Ga", "4i", 0.2671, 0, 0.6087]], "relaxed_in": "r²SCAN", "starting_structure": "a calculated one from the Alexandria database"}, "values": {"plasma_frequency_eV": 2.25, "rms_fermi_velocity_1e5_m_per_s": 3.71, "resistivity_times_mean_free_path_1e-16_ohm_m2": 38.8, "lowest_plasma_frequency_eV": 1.63, "highest_plasma_frequency_eV": 2.56, "resistivity_times_mean_free_path_along_best_axis_1e-16_ohm_m2": 31.3, "resistivity_times_mean_free_path_along_worst_axis_1e-16_ohm_m2": 59.8}, "ground_state": {"method": "r²SCAN", "program": "dft", "energy_above_hull_meV_per_atom": 60, "magnetic_order": "none"}, "notes_on_the_results": {"notes": ["The plasma frequency is 2.56 eV along b, 2.44 at 8° from the normal to the ab plane and 1.63 at 8° from a, with a root mean square of 2.25. On their own k-mesh, these sums have 0.40 states per eV and atom at the Fermi level.", "The resistivity times λ is 31.3 × 10⁻¹⁶ Ω m² along b, 35.0 at 9° from the normal to the ab plane and 59.8 at 9° from a, with a harmonic mean of 38.8.", "The remaining notes are on the crystal's structure and ground state.", "The crystal's relaxation moved far from the starting structure."]}, "run_times": {"this_property": ["r²SCAN single point with band energies, 12 runs (14 atoms, 120 k-points): from 24 s (bands at 64 k-points) to 2.3 min (bands at 960 k-points) on 16 vCPUs (Intel Xeon), summing to 15 min.", "BoltzTraP2, band interpolation and Boltzmann transport, 5 runs (14 atoms): from 2 s (6 bands, 64 irreducible k-points) to 35 s (7 bands, 2,881 irreducible k-points) on 4 vCPUs, summing to 50 s.", "Together these used 4.0 vCPU-hours."]}}